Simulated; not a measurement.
{"material": "amorphous Hf₆₉Al₂₆Si₅ oxynitride with 30% N", "family": "amorphous high-κ oxides", "design": {"base": "Hf", "second": "Si", "second_percent": 5, "third": "Al", "third_percent": 26, "fourth": null, "fourth_percent": 0, "nitrogen": 30}, "nominal_atomic_percent": {"Al": 9.9, "Hf": 26.27, "N": 18.58, "O": 43.34, "Si": 1.9}, "method": "One cell of this glass, which learned potentials quenched from the melt and DFT then relaxed. One cell's values scatter about the glass's. Springs kept the hot anions from pairing. So fast a quench leaves more disorder than a real glass has, and the composition may really crystallise or unmix. VASP then calculated the cells in r²SCAN+rVV10 at one k-point, without spin. A cell counts as relaxed if no force is over 0.15 eV/Å. A learned potential proposes how the ions follow a strain or a field, and directions in which it slides are pinned. That can leave one cell's modulus a fifth too high. The moduli are Voigt's averages, an upper bound. Neighbours are counted within 1.32 times the cation's usual distance to its three nearest anions, and their means are over the cations. The mean bond length averages each kind of bond's median. The formation energy is from the elements' crystals and molecules, whose runs had their own cutoff and k-meshes, with no correction. The electrons' responses are plain r²SCAN's. The spectrum is of independent electrons on a finer mesh, with the empty bands raised by HSE06's shift. Tauc's line is fitted where α is 30,000 to 200,000 per cm, and no gap is given where it ends well below the cells' lowest transitions. The index is at 633 nm, from ε∞ in a finite field, with that spectrum's dispersion.", "check_against_measurements": {"summary": "Against measurements on dense films and bulk glasses of oxides and oxynitrides, this method's mean error, and its root-mean-square error in a change, were: density 1% low and 5% (45 cases); Young's modulus 18% low and 21% (29 cases); index 1% high and 3% (34 cases); dielectric constant κ 3% low and 37% (76 cases); Tauc gap 13% low and 23% (31 cases, and 1 with no value). Over amorphous materials of all sorts, they were 1% high and 2% for 50 bond lengths, and 1% high and 13% for 53 coordination numbers. No formation energy or thermal conductivity was compared.", "properties": {"density": {"bar": "met", "least_change_taken_as_resolved": "12%"}, "Young's modulus": {"bar": "missed, with an error in a change of 21% (23% among films), against a bar of 11% and 64% for predicting no change", "least_change_taken_as_resolved": "26%"}, "refractive index": {"bar": "missed, with an error in a change of 4.1% among films, against a bar of 3.5% and 19% for predicting no change", "least_change_taken_as_resolved": "7%"}, "dielectric constant κ": {"bar": "missed, with an error in a change of 37% (45% among films), against a bar of 15% and 90% for predicting no change", "least_change_taken_as_resolved": "57%"}, "Tauc gap": {"bar": "missed, with an error in a change of 23%, against a bar of 9% and 39% for predicting no change", "least_change_taken_as_resolved": "26%"}, "mean bond length": {"bar": "missed, with an error in a change of 2.7% among films, against a bar of 2% and 22% for predicting no change", "least_change_taken_as_resolved": "4%"}, "mean coordination number": {"bar": "missed, with an error in a change of 13% (15% among films), against a bar of 10% and 69% for predicting no change", "least_change_taken_as_resolved": "17%"}}}, "atoms_in_the_cell": {"Al": 10, "Hf": 26, "N": 18, "O": 44, "Si": 2}, "density_g_per_cm3": 7.973, "youngs_modulus_gpa": 164.438, "mean_coordination": 5.579, "mean_bond_length_angstrom": 2.056, "formation_energy_ev_per_atom": -2.939, "static_dielectric_constant": 16.179, "refractive_index": 2.161, "tauc_gap_ev": 4.062, "bulk_modulus_gpa": 137.578, "shear_modulus_gpa": 63.207, "electronic_dielectric_constant": 4.476, "hse06_gap_between_levels_at_gamma_ev": 3.839, "failures": [], "structure_from_the_learned_potential": {"cubic_cell_side_angstrom": 10.732, "positions_angstrom": {"Al": [[1.592, 6.97, 2.457], [4.629, 4.437, 4.452], [10.394, 2.427, 3.297], [3.444, 0.518, 2.435], [5.222, 8.954, 3.399], [5.619, 0.656, 10.657], [1.835, 3.738, 3.296], [3.248, 9.113, 0.62], [3.409, 7.125, 4.687], [0.367, 3.656, 6.067]], "Hf": [[3.167, 0.077, 8.829], [5.846, 7.365, 6.527], [7.222, 9.967, 7.595], [4.821, 6.279, 1.446], [7.723, 4.551, 4.2], [4.958, 2.502, 7.59], [8.492, 10.189, 10.543], [5.45, 3.184, 1.841], [5.257, 7.983, 9.469], [5.342, 1.164, 4.972], [2.756, 5.743, 7.597], [8.119, 7.55, 2.465], [1.602, 7.23, 10.213], [10.426, 8.307, 8.103], [2.05, 1.092, 5.699], [8.134, 2.642, 9.51], [10.717, 6.399, 5.03], [8.315, 6.892, 9.992], [10.323, 4.988, 1.994], [0.029, 1.064, 8.251], [8.097, 5.283, 7.388], [5.952, 4.794, 9.619], [0.179, 9.691, 2.633], [0.678, 1.389, 0.618], [3.028, 3.531, 9.936], [7.729, 0.398, 2.943]], "N": [[5.952, 4.794, 3.133], [9.177, 2.186, 7.617], [4.355, 4.423, 0.495], [1.242, 10.296, 7.073], [6.642, 0.99, 6.601], [0.707, 3.126, 1.778], [0.989, 5.388, 3.527], [9.175, 6.821, 7.957], [1.784, 1.555, 9.658], [6.511, 6.344, 8.274], [6.299, 6.484, 0.079], [3.684, 7.362, 0.117], [7.119, 0.257, 1.116], [6.857, 3.369, 7.914], [4.56, 9.934, 10.221], [3.749, 0.979, 6.845], [0.944, 2.677, 4.573], [4.104, 4.211, 8.352]], "O": [[1.093, 2.379, 7.086], [3.564, 3.664, 3.25], [4.02, 9.592, 2.274], [8.984, 6.155, 3.76], [4.707, 8.243, 4.922], [6.198, 10.262, 4.009], [1.763, 0.396, 1.991], [1.173, 10.178, 4.488], [10.426, 8.331, 5.966], [8.313, 4.723, 9.539], [5.414, 9.186, 7.703], [6.684, 3.138, 0.208], [5.002, 3.121, 5.557], [4.518, 1.733, 9.451], [6.125, 7.688, 2.608], [1.996, 7.801, 5.439], [1.3, 5.174, 6.293], [3.317, 6.824, 2.974], [8.806, 9.301, 3.161], [7.888, 2.926, 5.315], [1.942, 5.144, 9.43], [2.088, 9.343, 9.819], [4.445, 1.463, 1.339], [9.728, 1.56, 10.137], [1.45, 7.289, 8.152], [1.672, 8.52, 1.486], [7.414, 8.564, 6.254], [7.337, 8.787, 9.38], [7.118, 0.771, 9.382], [6.985, 5.753, 5.69], [4.101, 7.177, 7.851], [0.219, 7.79, 3.342], [3.997, 5.711, 5.547], [1.041, 6.026, 1.024], [9.635, 4.756, 5.85], [10.358, 7.773, 10.058], [10.314, 10.334, 0.795], [9.395, 10.13, 8.438], [8.858, 6.042, 1.158], [8.386, 8.421, 0.754], [9.096, 3.592, 2.984], [6.374, 1.977, 3.355], [9.762, 0.861, 3.044], [3.504, 0.896, 4.134]], "Si": [[1.093, 9.157, 5.767], [7.724, 2.298, 6.777]]}}, "structure_relaxed_by_dft": {"cubic_cell_side_angstrom": 10.725, "positions_angstrom": {"Al": [[1.583, 6.967, 2.463], [4.634, 4.436, 4.451], [10.409, 2.424, 3.282], [3.432, 0.511, 2.444], [5.216, 8.937, 3.397], [5.625, 0.67, 10.66], [1.85, 3.75, 3.275], [3.248, 9.11, 0.627], [3.408, 7.118, 4.69], [0.394, 3.658, 6.039]], "Hf": [[3.193, 0.074, 8.837], [5.869, 7.359, 6.528], [7.216, 9.966, 7.602], [4.815, 6.273, 1.457], [7.719, 4.532, 4.195], [4.942, 2.497, 7.573], [8.497, 10.158, 10.523], [5.434, 3.175, 1.85], [5.252, 7.974, 9.466], [5.337, 1.149, 4.962], [2.753, 5.753, 7.594], [8.117, 7.546, 2.465], [1.591, 7.242, 10.216], [10.411, 8.293, 8.089], [2.042, 1.085, 5.684], [8.116, 2.625, 9.532], [10.711, 6.393, 5.03], [8.307, 6.867, 9.968], [10.303, 5.009, 2.022], [0.032, 1.071, 8.249], [8.111, 5.239, 7.374], [5.935, 4.777, 9.61], [0.179, 9.685, 2.626], [0.67, 1.395, 0.622], [3.003, 3.538, 9.937], [7.738, 0.415, 2.945]], "N": [[5.946, 4.803, 3.126], [9.154, 2.174, 7.634], [4.352, 4.419, 0.49], [1.208, 10.292, 7.059], [6.617, 0.989, 6.603], [0.72, 3.139, 1.781], [1.014, 5.4, 3.533], [9.208, 6.763, 7.961], [1.785, 1.577, 9.656], [6.545, 6.341, 8.263], [6.281, 6.482, 0.065], [3.682, 7.362, 0.115], [7.145, 0.3, 1.109], [6.844, 3.365, 7.924], [4.57, 9.931, 10.227], [3.735, 0.96, 6.841], [0.973, 2.679, 4.555], [4.09, 4.21, 8.35]], "O": [[1.079, 2.38, 7.075], [3.583, 3.656, 3.229], [4.014, 9.581, 2.277], [9.007, 6.118, 3.729], [4.715, 8.227, 4.924], [6.186, 10.258, 3.98], [1.761, 0.39, 1.98], [1.173, 10.16, 4.472], [10.411, 8.315, 5.944], [8.29, 4.705, 9.551], [5.409, 9.184, 7.701], [6.655, 3.126, 0.204], [4.989, 3.114, 5.551], [4.507, 1.731, 9.445], [6.124, 7.681, 2.602], [1.996, 7.797, 5.435], [1.298, 5.177, 6.287], [3.313, 6.837, 2.97], [8.793, 9.3, 3.153], [7.868, 2.934, 5.342], [1.936, 5.165, 9.432], [2.092, 9.353, 9.817], [4.438, 1.455, 1.35], [9.732, 1.583, 10.135], [1.453, 7.305, 8.149], [1.668, 8.516, 1.483], [7.428, 8.564, 6.253], [7.34, 8.771, 9.363], [7.104, 0.757, 9.374], [7.003, 5.756, 5.678], [4.121, 7.155, 7.861], [0.201, 7.781, 3.328], [3.985, 5.699, 5.544], [1.011, 6.043, 1.025], [9.641, 4.731, 5.821], [10.333, 7.826, 10.046], [10.299, 10.327, 0.79], [9.377, 10.134, 8.432], [8.848, 6.046, 1.151], [8.342, 8.41, 0.753], [9.088, 3.564, 2.973], [6.383, 1.986, 3.365], [9.781, 0.857, 3.046], [3.492, 0.903, 4.136]], "Si": [[1.083, 9.149, 5.758], [7.702, 2.29, 6.797]]}}, "run_times": ["melt and quench on the learned potential PET-MAD-S 1.6 (with VASP's single points, to correct its pressure), 6 runs (97 to 100 atoms): 4,924 to 9,415 s each on 4 vCPUs (AMD EPYC, Intel Xeon).", "r²SCAN+rVV10 relaxation in VASP, 6 runs (97 to 100 atoms): 267 to 499 s each on 16 vCPUs (AMD EPYC, Intel Xeon).", "r²SCAN response to a field in VASP, 4 runs (97 to 100 atoms): 1,300 to 1,795 s each on 16 vCPUs (AMD EPYC).", "r²SCAN+rVV10 force constants in VASP, 4 runs (97 to 100 atoms): 434 to 834 s each on 16 vCPUs (AMD EPYC, Intel Xeon).", "r²SCAN+rVV10 elastic constants in VASP, 6 runs (97 to 100 atoms): 619 to 1,281 s each on 16 vCPUs (AMD EPYC, Intel Xeon).", "HSE06 levels in VASP, 4 runs (97 to 100 atoms): 192 to 241 s each on 16 vCPUs (AMD EPYC, Intel Xeon).", "r²SCAN optical spectrum in VASP, 4 runs (97 to 100 atoms): 387 to 622 s each on 16 vCPUs (AMD EPYC, Intel Xeon)."]}